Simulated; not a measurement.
{"formula": "CuIn2AsS2", "space_group": "I-4m2", "property": "Bader charges", "method": {"name": "r²SCAN, with Bader's analysis of the density", "program": "our DFT code", "known_error": "In our tests on over 100 crystals, our DFT code's and VASP's mean charges of an element differed by 0.01 e in the median, and by about 0.3 e at most, in perchlorates, where our DFT code's match a calculation with all the electrons."}, "notes": ["A Bader charge is not an oxidation state: in a salt it's usually smaller, and in an alloy it also counts how the atoms share the space.", "Our own script averages the atoms' charges, and gives any maximum of the density on a bond between two like atoms of a non-metal or metalloid to those atoms.", "Electrons between the atoms, as in an electride, count as an atom's unless the density has a maximum there.", "The remaining notes are on the crystal's structure and ground state.", "r²SCAN puts Cu's and Ag's filled d levels too high, so such a compound's gap is typically 0.6 to 1.1 eV too narrow, and can close."], "structure": {"cell": {"a": 4.098, "c": 16.815}, "sites": [["Cu", "2a", 0, 0, 0], ["In", "4e", 0, 0, 0.345], ["As", "2c", 0, 0.5, 0.25], ["S", "4f", 0, 0.5, 0.5676]], "relaxed_in": "r²SCAN", "starting_structure": "a calculated one, made by putting other elements into a structure from the Materials Project or the Crystallography Open Database and relaxing it with the learned potential PET-OMat"}, "values": {"mean_charges_e": {"Cu": 0.52, "In": 1.08, "As": -0.85, "S": -0.92}, "mean_basin_volumes_Å3": {"Cu": 14.8, "In": 20.8, "As": 31.4, "S": 26.7}}, "ground_state": {"method": "r²SCAN", "program": "our DFT code", "energy_above_hull_meV_per_atom": 34, "magnetic_order": "none"}, "run_times": {"this_property": ["Our DFT code, r²SCAN single point with Bader charges (6 atoms, 576 k-points): 17 s on 4 vCPUs (AMD EPYC)."]}}